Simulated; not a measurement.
{"formula": "MgIn2TiO6", "space_group": "R3", "property": "spin–orbit splittings at the band edges", "method": {"name": "r²SCAN with spin–orbit coupling", "program": "dft", "known_error": "In our tests on 11 semiconductors with no atom heavier than tellurium, r²SCAN's split-off energies were typically 5% under the measured ones (in Carrier and Wei, arXiv:cond-mat/0403409), while its gaps are usually too narrow, and its spin splittings have had only one test against measurement (Sakano et al., arXiv:1205.3005)."}, "notes": ["The bands, and so the gap, were made self-consistent with spin–orbit coupling, with no atom moved.", "Coordinates of k are in the reciprocal axes of the conventional cell.", "The remaining notes are on the crystal's structure and ground state.", "In a wide-gap oxide of Ti, V, Nb, Ta, Mo or W, the gap in r²SCAN is typically 0 to 15% below the measured edge of absorption, by our tests."], "structure": {"cell": {"a": 5.292, "c": 14.084}, "sites": [["Mg", "3a", 0, 0, 0], ["In", "3a", 0, 0, 0.2188], ["In", "3a", 0, 0, 0.7144], ["Ti", "3a", 0, 0, 0.502], ["O", "9b", 0.0045, 0.3776, 0.772], ["O", "9b", 0.0237, 0.7215, 0.6011]], "relaxed_in": "r²SCAN", "starting_structure": "a calculated one from the Alexandria database"}, "values": {"r²SCAN_gap_without_the_coupling_eV": 3.35, "r²SCAN_gap_with_the_coupling_eV": 3.35, "valence_top_at": "near k = (0, 0, 0.5)", "conduction_bottom_at": "Γ", "valence_spin_splitting_meV": 5, "conduction_spin_splitting_meV": 0, "conduction_spin_splitting_coefficient_α_eV_Å": "under 0.05"}, "ground_state": {"method": "r²SCAN", "program": "dft", "energy_above_hull_meV_per_atom": 54, "magnetic_order": "none"}, "notes_on_the_results": {"notes": ["Without the coupling, neither edge is a threefold level that lies clear of the other bands, so no split-off energy is given.", "Spins at the valence edge: the band's two branches lie 4.9 meV apart. The edge is a valley away from the k-points at which time reversal makes them meet, so it has no linear coefficient. Of such points the band comes nearest to the edge at Γ, 27 meV lower, near which its branches part by 2αk, with α of 0.16 eV Å along [0 0 1] and next to nothing across it.", "Spins at the conduction edge: the band's two branches lie within 1 meV of each other. Near Γ they have no splitting that is linear in k, or one with a coefficient under 0.05 eV Å. The fit gives about 0.006, which is too small to be resolved here."]}, "run_times": {"this_property": ["r²SCAN+SOC single point with band energies (10 atoms, 98 k-points, with a search for the band edges over many further k-points): 16 s on 16 vCPUs (AMD EPYC)."]}}